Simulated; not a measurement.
{"material": "amorphous As₂₅S₇₅", "nominal_atomic_percent": {"As": 25.0, "S": 75.0}, "how_its_cells_were_made": "A learned potential (a NEP) cooled 6 melts of about 100 atoms (starting temperature 1200 K) at 0.7 K/ps, under 0.3 GPa, and another, PET-MAD, annealed them. VASP, in r²SCAN+rVV10 without spin, then relaxed each glass's atoms and volume at 0 K. The melts were cooled under a load, which was chosen to bring six trial glasses near their measured densities. So fast a quench leaves more disorder than a real glass has, and the composition may really crystallise or unmix.", "cell": "Number 3 of 5. One cell's values scatter about the glass's.", "atoms_in_the_cell": {"As": 26, "S": 77}, "structure": {"method": "A learned potential's quench, last relaxed in r²SCAN+rVV10 by our DFT code.", "cubic_cell_side_angstrom": 14.02, "positions_angstrom": {"As": [[7.19, 12.61, 12.28], [13.87, 13.08, 3.06], [13.76, 0.56, 11.99], [11.91, 13.55, 0.28], [0.45, 7.66, 11.95], [1.74, 12.17, 7.01], [12.55, 10.29, 7.08], [1.06, 4.82, 10.33], [8.35, 4.32, 10.9], [4.03, 6.91, 6.73], [12.23, 2.9, 10.3], [11.51, 8.18, 13.5], [1.63, 10.37, 10.84], [9.4, 10.44, 11.51], [2.56, 3.54, 7.35], [7.92, 9.64, 1.7], [6.02, 9.09, 4.76], [10.72, 11.58, 4.24], [9.34, 8.46, 4.71], [2.66, 6.22, 0.97], [6.38, 6.27, 9.03], [2.01, 5.34, 4.52], [9.15, 7.53, 10.0], [9.58, 5.17, 13.89], [5.02, 12.81, 7.99], [13.27, 13.1, 9.16]], "S": [[7.66, 1.84, 5.71], [6.03, 1.51, 1.94], [3.0, 9.2, 2.81], [11.2, 0.08, 8.95], [9.15, 11.48, 1.0], [11.94, 2.55, 6.79], [10.66, 11.4, 6.53], [8.99, 2.14, 10.69], [8.72, 3.51, 2.58], [6.77, 10.22, 6.6], [5.99, 0.11, 3.4], [12.33, 6.36, 2.34], [8.43, 6.59, 8.06], [7.21, 10.37, 12.25], [12.41, 10.16, 3.65], [9.34, 7.4, 13.31], [0.7, 9.76, 12.83], [13.9, 13.49, 7.05], [1.58, 7.93, 2.0], [10.96, 0.74, 7.06], [12.69, 6.36, 0.25], [13.2, 1.39, 0.01], [7.39, 7.31, 4.55], [12.21, 7.74, 11.41], [9.07, 9.73, 9.38], [4.24, 11.53, 12.69], [6.41, 4.1, 9.82], [11.89, 8.17, 7.76], [4.92, 3.01, 3.27], [4.11, 5.83, 12.03], [10.32, 3.17, 3.84], [3.09, 10.96, 1.8], [4.62, 6.25, 2.2], [9.84, 8.68, 2.48], [11.93, 2.99, 2.58], [7.64, 4.35, 13.08], [4.04, 4.55, 5.0], [2.8, 13.35, 5.41], [4.03, 1.03, 13.66], [7.06, 7.28, 10.93], [12.39, 12.79, 12.18], [13.43, 12.09, 1.08], [3.88, 8.96, 7.85], [12.7, 10.9, 9.26], [3.36, 7.4, 13.2], [11.78, 13.55, 3.8], [5.86, 9.28, 8.23], [11.55, 4.8, 9.21], [7.84, 12.95, 0.48], [8.76, 5.48, 2.0], [5.31, 1.04, 7.91], [0.81, 4.24, 6.1], [2.19, 7.39, 5.57], [10.67, 3.99, 7.51], [1.3, 2.89, 9.18], [13.54, 3.98, 11.8], [2.7, 4.38, 11.94], [3.91, 10.06, 11.3], [2.92, 13.09, 8.76], [1.58, 13.31, 12.39], [1.36, 8.28, 9.97], [13.17, 4.63, 2.95], [4.74, 10.83, 0.53], [4.49, 12.23, 5.8], [0.1, 11.15, 4.21], [2.85, 2.53, 0.7], [2.99, 0.75, 11.96], [3.27, 5.46, 8.39], [7.81, 0.26, 4.39], [7.13, 10.7, 3.58], [2.86, 2.15, 2.62], [10.63, 2.38, 11.91], [5.36, 4.43, 1.74], [9.18, 12.65, 11.18], [10.5, 6.56, 5.19], [12.28, 7.18, 6.0], [7.35, 1.12, 7.6]]}}, "density": {"method": "The volume that VASP's r²SCAN+rVV10 gave after the learned potential's quench.", "known_error": "It was about 4% under the measured density in 32 chalcogenide glasses and films.", "g_per_cm3": 2.66}, "thermal_conductivity": {"method": "Calculated by the harmonic theory of Allen and Feldman, in r²SCAN+rVV10 without spin, by our plane-wave PAW DFT code. That relaxed the cell's atoms again at its volume, to 0.003 eV/Å, and found its force constants by perturbation theory, at 300 eV and Γ. They were interpolated to 4×4×4 wavevectors, with the long-ranged forces of the Born charges. A mode's diffusivity sums its couplings to the others by the heat flux, and we gave that sum's delta function a Gaussian's standard deviation of 0.59 meV, which is four spacings of the lower half of the modes. The modes have Bose–Einstein statistics, and the structure is frozen at every temperature. Anharmonicity, the long free paths of sound waves, any electrons' heat and a film's interfaces are left out.", "known_error": "It usually reads low, and it failed its check on changes. For about 35 chalcogenide glasses and films at room temperature, it gave a median of about 0.75 of the measured value, and 0.6 to 1.15 for eight in ten. Most bulk selenides read about 0.7, as did Ge₂Sb₂Te₅, the best-measured film, while one laboratory's films and two Te-rich glasses mostly read high. It followed the changes among bulk Ge–Ga–Se glasses, but among like tellurides it did worse than assuming none. Other temperatures are unchecked, and many such glasses soften or crystallise below 600 K.", "at_300_k_w_per_m_k": 0.15, "along_x_y_and_z_at_300_k_w_per_m_k": [0.138, 0.133, 0.179], "by_temperature_w_per_m_k": {"100 K": 0.129, "150 K": 0.14, "200 K": 0.145, "250 K": 0.148, "300 K": 0.15, "400 K": 0.152, "500 K": 0.153, "600 K": 0.153}}, "dielectric_response": {"method": "Perturbation theory in r²SCAN+rVV10 by our DFT code, on one shifted k-point, with the ions' part from the harmonic modes at Γ. One soft mode can dominate that part in a cell.", "known_error": "These weren't checked against measurements, and defect levels in a quenched cell's gap can inflate them. In 99 chalcogenide cells the electronic constant was a median 6% above that of a method in VASP, and the static one 9%.", "electronic_dielectric_constant": 5.49, "static_dielectric_constant": 7.93, "mean_born_charges_e": {"As": 1.8, "S": -0.61}}, "notes_on_the_results": {"remarks": ["One melt gave no relaxation. The relaxation stalled."]}, "run_times": ["r²SCAN+rVV10 relaxation, perturbation theory with a field and Allen–Feldman sums in our DFT code (103 atoms): 637 s on 16 vCPUs (AMD EPYC)."]}